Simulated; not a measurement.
{"property": "hyperfine couplings of a paramagnetic defect, as ESR and ENDOR would see them", "host": "germanium", "formula": "Ge", "defect": "Bi on a site of Ge next to S on a site of Ge", "symbol": "Bi_Ge–S_Ge", "charge": 0, "spin_S": "1/2", "method": "Every coupling is calculated by DFT, and not measured, in the plane-wave PAW program VASP 6.6.1 (a patched build), with the tensors as in Szász, Hornos, Marsman and Gali (Phys. Rev. B 88, 075202). Each is under its method's name: the screened hybrid HSE06; DD-PBE0, an unscreened hybrid with a share of 1/ε∞ = 0.065 of exact exchange (with ε∞ from HSE06 in our DFT code); the meta-GGA r²SCAN; or the GGA PBEsol. With less exact exchange a trapped carrier tends to spread further. The cell has 216 sites, on the measured lattice (at 298 K, doi:10.1107/S0021889875010965), with one mean-value k-point, a cutoff of 400 eV and the PAW files Bi_d, Ge_GW and S_GW. The starting structure and the spin came from an earlier search over sites, shapes and spins, in r²SCAN and HSE06 in our DFT code. HSE06 relaxed it at that spin, aiming at forces under 0.05 eV/Å. Each method was then made self-consistent at that one structure and spin, from HSE06's orbitals. To show the one k-point's error, which is probably smaller in the hybrids, PBEsol was also run on a 2×2×2 Monkhorst–Pack mesh. It leaves out the frozen core's polarisation at Bi, Ge and S. No quadrupole coupling is given for Bi and Ge, as the field gradient there depends too much on the PAW file or on spin–orbit coupling. The calculation is scalar-relativistic, with no spin–orbit coupling, and so has no g shift and no orbital term. It has no vibrations either. Nuclear spins, moments and abundances are from EasySpin's table, after Stone (IAEA INDC(NDS)-0658 and 0650).", "lab_check": "For nuclei other than transition-metal guests' own, the method passed its check against 73 measured couplings of 45 centres: HSE06's median error in a coupling's size was 7%, with 65 within 30%. DD-PBE0's was 7%, r²SCAN's 10% and PBEsol's 19%. HSE06's median error in 16 measured quadrupole couplings' sizes was 8%, and 58 of 71 centres had the point group of their source's model. Signs weren't checked, and many of the measured values were read from abstracts or from others' tables. Another 8 measured centres have no finished calculation.", "known_error": "In tests in HSE06 on a few centres, the largest coupling of the atom with the most spin changed by up to 7% in a cell twice as large (5 centres, in SiC, AlN, Si₃N₄ and HfO₂), by up to 3% with a higher cutoff and finer grids (9 centres), and by under 1% when relaxed further (10). In the first two of those tests, weaker couplings changed by up to 11% and 6%. All of those were at the Γ point. For five more centres in smaller cells of InGaZnO₄, In₂O₃ and ZnO, three of them at a mean-value point, the higher cutoff and finer grids changed none by over 4%. In narrower gaps the spin reaches further, and the errors are larger: for Se⁺ in Si, in PBEsol, 512 sites on a mesh changed the nearest Si's coupling by about 20%, and a weaker one by over a factor of two. Each PAW file was tested on a few small radicals or free ions, against all-electron X2C in PySCF in the same functional, with the coupling's operator by our own code. Each isotope below has VASP's error in a for the worst test with s-like spin, and for the worst with pure p or d spin, whose a comes from polarisation alone, where there was such a test. Those errors are percentages of the all-electron HSE06 value, and a positive one lies on the side away from zero. With p or d spin, much of r²SCAN's and PBEsol's difference from HSE06 in a is this error in the core's treatment, so b and the atoms' spins compare the functionals more fairly. The field gradients weren't tested in that way. Quadrupole couplings of B, Zn, Ga, Ge and In may be somewhat off. Searching 61 defects again, with three times the random moves, found a lower state at 7 of their 183 stable charges (4%).", "definitions": "Couplings are for H = S·A·I, with the state's whole spin S, and include the sign of the isotope's magnetic moment. The isotropic part a is the contact term. The axial part b is half of the dipolar principal value of largest size, so an axial tensor has a + 2b along its axis and a − b across it. At g = 2, 28.0 MHz splits a line by 1 mT. Vzz is the electric field gradient's principal value of largest size, and η is |Vxx − Vyy|/|Vzz|. In the methods other than HSE06, b and Vzz are from the principal values whose axes lie nearest to HSE06's. An atom's spin is the net spin, in electrons, of all the space that is nearer to it than to any other atom, so a vacancy's is shared among its neighbours. The parts by angular momentum are those within its PAW sphere, which misses much of a diffuse orbital and can take in some of a neighbour's. Places are in Å from the defect's middle. They and the axes are in the Cartesian frame of the primitive cell below. A small v is a vacancy.", "notes": ["In the search this charge was never the lowest, at any Fermi level in the gap, so it would be seen only out of equilibrium, as after light or irradiation.", "In PBEsol on the mesh a level is partly filled, or a filled one lies above an empty one, so there the state isn't a gapped ground state at this spin.", "In PBEsol the largest coupling of the atom with the most spin differs between the one k-point and the mesh by 25% of the larger, so the other methods' values may be rough too."], "structure_in_HSE06": {"in_words": "One S lies between the sites, with 3 Ge at 2.31 to 2.67 Å. One Bi lies 0.43 Å from a 4-fold site of Ge, with 3 Ge at 2.69 to 2.72 Å and 1 S at 3.21 Å. A 4-fold site of Ge is empty, 1.20 Å from the S and 2.03 Å from the Bi. Those two atoms are 3.21 Å apart.", "atoms_as_element_x_y_z_spin": ["S 1.02 -0.75 0.74 0.13", "Bi -1.13 0.94 -0.94 0.02", "Ge 1.73 1.24 1.68 0.02", "Ge 1.73 -1.68 -1.24 0.02", "Ge -1.38 -1.58 1.58 0.36", "Ge -2.81 2.69 0.22 0.00", "Ge -2.81 -0.22 -2.69 0.00", "Ge 0.09 2.66 -2.66 0.02", "Ge 3.05 -3.12 0.21 0.00", "Ge 3.05 -0.21 3.12 0.00", "Ge 0.07 -3.00 3.00 0.01"]}, "spin_on_all_atoms_by_element": {"HSE06": {"Bi": 0.02, "Ge": 0.85, "S": 0.13}, "DD-PBE0": {"Bi": 0.02, "Ge": 0.85, "S": 0.12}, "r²SCAN": {"Bi": 0.02, "Ge": 0.85, "S": 0.13}, "PBEsol": {"Bi": 0.02, "Ge": 0.86, "S": 0.12}, "PBEsol on the mesh": {"Bi": 0.01, "Ge": 0.91, "S": 0.08}}, "isotopes": {"²⁰⁹Bi": {"I": "9/2", "γ/2π_MHz/T": 6.962, "Q_barn": -0.516, "natural_abundance_percent": 100.0, "tests_on_radicals": {"with s-like spin": {"all_electron_a_in_HSE06_MHz": 4787, "VASP's_error_percent": {"HSE06": 11, "r²SCAN": 16, "PBEsol": 15}}, "with pure p spin": {"all_electron_a_in_HSE06_MHz": -1416, "VASP's_error_percent": {"HSE06": 11, "r²SCAN": 11, "PBEsol": 9}}, "VASP's_error_in_b_in_HSE06_percent": 3}}, "³³S": {"I": "3/2", "γ/2π_MHz/T": 3.272, "Q_barn": -0.0678, "natural_abundance_percent": 0.76, "tests_on_radicals": {"with s-like spin": {"all_electron_a_in_HSE06_MHz": 230, "VASP's_error_percent": {"HSE06": 1, "r²SCAN": -3, "PBEsol": 3}}, "with pure p spin": {"all_electron_a_in_HSE06_MHz": 34.3, "VASP's_error_percent": {"HSE06": -1, "r²SCAN": -18, "PBEsol": 18}}, "VASP's_error_in_b_in_HSE06_percent": 0}}, "⁷³Ge": {"I": "9/2", "γ/2π_MHz/T": -1.49, "Q_barn": -0.19, "natural_abundance_percent": 7.73, "tests_on_radicals": {"with s-like spin": {"all_electron_a_in_HSE06_MHz": -209, "VASP's_error_percent": {"HSE06": 1, "r²SCAN": -2, "PBEsol": 1}}, "with pure p spin": {"all_electron_a_in_HSE06_MHz": -60.2, "VASP's_error_percent": {"HSE06": -3, "r²SCAN": -14, "PBEsol": 0}}, "VASP's_error_in_b_in_HSE06_percent": 1}}}, "about_the_shells": "No symmetry was imposed on the runs. The approximate point group has those of the crystal's operations that keep the nearby atoms within 0.07 Å (0.2 Å in a flexible network, if its bonds match), and the main spins and their couplings within 15%, in HSE06 or on a mesh if one was run. Spins and tensors are averaged over it, since the supercell and its k-point often have less symmetry than the defect. Where they split like nuclei by more than that, the group found is too low. A shell is the nuclei of one element that lie about as far from the defect's middle and whose principal values match within about 5% of the largest, by symmetry or by chance. Its values are their mean, and its place, neighbours and axis are those of one of them. Only the defect's own atoms, those with the most spin and the most strongly coupled are given, and none that lies nearly as close to the defect's image in the next cell. The values are for one frozen structure, whose spin can be gathered on fewer atoms than ESR finds. A real centre that hops or tunnels between like distortions shows their average, and one on another of the host's sites may differ.", "approximate_point_group": "Cs", "shells": [{"nucleus": "²⁰⁹Bi", "count": 1, "role": "the defect's own", "place_Å": "-1.13 0.94 -0.94", "from_the_nearest_atom_with_the_most_spin_Å": 3.58, "neighbours": "3 Ge at 2.69 to 2.72 Å", "spin_on_each_atom": {"HSE06": 0.018, "DD-PBE0": 0.021, "r²SCAN": 0.016, "PBEsol": 0.021, "PBEsol on the mesh": 0.015}, "spin_in_its_sphere_in_HSE06": {"s": 0.003, "p": -0.001, "d": 0.003}, "isotropic_a_MHz": {"HSE06": 305, "DD-PBE0": 253, "r²SCAN": 331, "PBEsol": 200, "PBEsol on the mesh": 232}, "axial_b_MHz": {"HSE06": -8.6, "DD-PBE0": -4.36, "r²SCAN": -11.9, "PBEsol": -2.58, "PBEsol on the mesh": -1.51}, "principal_values_in_HSE06_MHz": [319, 307, 287], "axis_of_b_in_HSE06": "0.07 0.71 -0.71"}, {"nucleus": "³³S", "count": 1, "role": "the defect's own", "place_Å": "1.02 -0.75 0.74", "from_the_nearest_atom_with_the_most_spin_Å": 2.67, "neighbours": "3 Ge at 2.31 to 2.67 Å", "spin_on_each_atom": {"HSE06": 0.128, "DD-PBE0": 0.124, "r²SCAN": 0.132, "PBEsol": 0.116, "PBEsol on the mesh": 0.08}, "spin_in_its_sphere_in_HSE06": {"s": 0.018, "p": 0.065, "d": 0.005}, "isotropic_a_MHz": {"HSE06": 90.0, "DD-PBE0": 74.1, "r²SCAN": 92.5, "PBEsol": 61.5, "PBEsol on the mesh": 61.5}, "axial_b_MHz": {"HSE06": 9.86, "DD-PBE0": 9.75, "r²SCAN": 9.93, "PBEsol": 9.12, "PBEsol on the mesh": 5.37}, "principal_values_in_HSE06_MHz": [110, 80.7, 79.5], "axis_of_b_in_HSE06": "0.98 0.13 -0.13", "quadrupole_coupling_eQVzz/h_MHz": {"HSE06": 22.9, "DD-PBE0": 21.3, "r²SCAN": 22.3, "PBEsol": 20.1, "PBEsol on the mesh": 20.8}, "η_in_HSE06": 0.71}, {"nucleus": "⁷³Ge", "count": 1, "role": "the one with the most spin in HSE06", "place_Å": "-1.38 -1.58 1.58", "neighbours": "3 Ge at 2.44 to 2.47 Å and 1 S at 2.67 Å", "spin_on_each_atom": {"HSE06": 0.356, "DD-PBE0": 0.31, "r²SCAN": 0.346, "PBEsol": 0.264, "PBEsol on the mesh": 0.201}, "spin_in_its_sphere_in_HSE06": {"s": 0.062, "p": 0.147, "d": 0.001}, "isotropic_a_MHz": {"HSE06": -226, "DD-PBE0": -194, "r²SCAN": -213, "PBEsol": -172, "PBEsol on the mesh": -129}, "axial_b_MHz": {"HSE06": -15.2, "DD-PBE0": -13.2, "r²SCAN": -15.1, "PBEsol": -11.1, "PBEsol on the mesh": -8.71}, "principal_values_in_HSE06_MHz": [-257, -212, -210], "axis_of_b_in_HSE06": "0.55 0.59 -0.59"}, {"nucleus": "⁷³Ge", "count": 2, "place_Å": "-4.16 -1.62 4.46", "from_the_nearest_atom_with_the_most_spin_Å": 4.0, "neighbours": "4 Ge at 2.45 Å", "spin_on_each_atom": {"HSE06": 0.04, "DD-PBE0": 0.039, "r²SCAN": 0.039, "PBEsol": 0.037, "PBEsol on the mesh": 0.029}, "spin_in_its_sphere_in_HSE06": {"s": 0.007, "p": 0.014, "d": 0.002}, "isotropic_a_MHz": {"HSE06": -25.2, "DD-PBE0": -24.3, "r²SCAN": -25.5, "PBEsol": -21.4, "PBEsol on the mesh": -17.7}, "axial_b_MHz": {"HSE06": -1.79, "DD-PBE0": -1.63, "r²SCAN": -1.82, "PBEsol": -1.47, "PBEsol on the mesh": -1.14}, "principal_values_in_HSE06_MHz": [-28.8, -23.8, -23.0], "axis_of_b_in_HSE06": "0.55 0.68 -0.48"}, {"nucleus": "⁷³Ge", "count": 1, "caution": "Some of these results are doubtful; see the notes after them.", "place_Å": "0.09 2.66 -2.66", "from_the_nearest_atom_with_the_most_spin_Å": 6.18, "neighbours": "3 Ge at 2.43 to 2.45 Å and 1 Bi at 2.72 Å", "spin_on_each_atom": {"HSE06": 0.023, "DD-PBE0": 0.022, "r²SCAN": 0.025, "PBEsol": 0.02, "PBEsol on the mesh": 0.017}, "spin_in_its_sphere_in_HSE06": {"s": 0.007, "p": 0.009}, "isotropic_a_MHz": {"HSE06": -26.5, "DD-PBE0": -29.1, "r²SCAN": -28.4, "PBEsol": -28.7, "PBEsol on the mesh": -12.5}, "axial_b_MHz": {"HSE06": -0.9, "DD-PBE0": -0.77, "r²SCAN": -0.97, "PBEsol": -0.67, "PBEsol on the mesh": -0.74}, "principal_values_in_HSE06_MHz": [-28.3, -25.6, -25.5], "axis_of_b_in_HSE06": "0.61 0.56 -0.56", "notes_on_the_results": {"caution": ["Between the one k-point and the mesh, PBEsol differs by over a third in this shell's largest hyperfine coupling, so every method is rough there."]}}, {"nucleus": "⁷³Ge", "count": 2, "place_Å": "-2.76 -3.03 0.19", "from_the_nearest_atom_with_the_most_spin_Å": 2.44, "neighbours": "4 Ge at 2.44 to 2.45 Å", "spin_on_each_atom": {"HSE06": 0.064, "DD-PBE0": 0.06, "r²SCAN": 0.059, "PBEsol": 0.055, "PBEsol on the mesh": 0.04}, "spin_in_its_sphere_in_HSE06": {"s": 0.006, "p": 0.02, "d": 0.004}, "isotropic_a_MHz": {"HSE06": -21.0, "DD-PBE0": -19.9, "r²SCAN": -21.9, "PBEsol": -19.9, "PBEsol on the mesh": -14.8}, "axial_b_MHz": {"HSE06": -2.52, "DD-PBE0": -2.32, "r²SCAN": -2.44, "PBEsol": -2.04, "PBEsol on the mesh": -1.4}, "principal_values_in_HSE06_MHz": [-26.1, -19.0, -18.0], "axis_of_b_in_HSE06": "0.47 0.60 0.65"}, {"nucleus": "⁷³Ge", "count": 2, "place_Å": "-5.56 -5.87 0.20", "from_the_nearest_atom_with_the_most_spin_Å": 6.15, "neighbours": "4 Ge at 2.45 Å", "spin_on_each_atom": {"HSE06": 0.026, "DD-PBE0": 0.026, "r²SCAN": 0.027, "PBEsol": 0.025, "PBEsol on the mesh": 0.019}, "spin_in_its_sphere_in_HSE06": {"s": 0.004, "p": 0.011, "d": 0.001}, "isotropic_a_MHz": {"HSE06": -15.6, "DD-PBE0": -16.3, "r²SCAN": -16.4, "PBEsol": -15.4, "PBEsol on the mesh": -16.3}, "axial_b_MHz": {"HSE06": -1.24, "DD-PBE0": -1.22, "r²SCAN": -1.3, "PBEsol": -1.12, "PBEsol on the mesh": -0.74}, "principal_values_in_HSE06_MHz": [-18.1, -14.5, -14.2], "axis_of_b_in_HSE06": "0.54 0.59 0.60"}, {"nucleus": "⁷³Ge", "count": 1, "place_Å": "0.10 -5.85 5.85", "from_the_nearest_atom_with_the_most_spin_Å": 6.22, "neighbours": "4 Ge at 2.45 Å", "spin_on_each_atom": {"HSE06": 0.007, "DD-PBE0": 0.008, "r²SCAN": 0.008, "PBEsol": 0.008, "PBEsol on the mesh": 0.009}, "spin_in_its_sphere_in_HSE06": {"s": 0.002, "p": 0.003}, "isotropic_a_MHz": {"HSE06": -8.49, "DD-PBE0": -9.96, "r²SCAN": -8.72, "PBEsol": -9.85, "PBEsol on the mesh": -10.0}, "axial_b_MHz": {"HSE06": -0.32, "DD-PBE0": -0.31, "r²SCAN": -0.32, "PBEsol": -0.27, "PBEsol on the mesh": -0.3}, "principal_values_in_HSE06_MHz": [-9.12, -8.23, -8.11], "axis_of_b_in_HSE06": "0.69 -0.51 0.51"}], "agreement_between_methods": {"about": "Each is against HSE06. The overlap is 1 − Σ|s − s′|/Σ(|s| + |s′|) over all atoms, and is 1 where their spins are the same. The counts and the mean are over the shells above that have a principal value of 5 MHz or more in HSE06, and the mean is of the changes' sizes, in the principal value whose axis lies nearest to that of HSE06's largest.", "DD-PBE0": {"overlap_of_the_atoms'_spins": 0.94, "shells_with_the_same_sign_of_a": "8 of 8", "same_strongest_shell": true, "mean_change_in_the_largest_principal_value_percent": 11}, "r²SCAN": {"overlap_of_the_atoms'_spins": 0.97, "shells_with_the_same_sign_of_a": "8 of 8", "same_strongest_shell": true, "mean_change_in_the_largest_principal_value_percent": 5}, "PBEsol": {"overlap_of_the_atoms'_spins": 0.87, "shells_with_the_same_sign_of_a": "8 of 8", "same_strongest_shell": true, "mean_change_in_the_largest_principal_value_percent": 17}}, "host_crystal": {"space_group": "Fd-3m", "primitive_cell_Å": ["0.0000 2.8289 -2.8289", "-2.8285 -2.8288 0.0000", "0.0000 2.8289 2.8289"], "supercell_matrix": [[3, 6, 3], [3, 0, 3], [3, 0, -3]], "nearest_image_Å": 17}, "run_times": ["a rough start in PBEsol or PBEsol+U, an HSE06 relaxation, and the couplings in HSE06 and then in the three other methods, and in PBEsol on a mesh, in VASP (216 atoms): 11,751 s on 32 vCPUs (Intel Xeon)."]}